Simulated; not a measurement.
{"formula": "C24H44Cu2O10", "space_group": "P-1", "property": "effective masses", "method": {"name": "r²SCAN+rVV10 without spin–orbit coupling or phonons, as the bare bands' conductivity masses, averaged over each edge's carriers at 300 K", "program": "The DFT code and BoltzTraP2 26.3.1"}, "notes": ["A carrier's mass is the harmonic mean over directions.", "The distance to the next band is the least at one k-point, among the states within 0.1 eV of the edge.", "The moments are held in their order, which a real crystal may have lost at 300 K. Another order, even of nearly the same energy, can halve or double a heavy mass.", "Values are capped at 50 mₑ. A heavier mass is only rough, and the interpolation's noise can make it far too light.", "Coordinates of k are in the reciprocal axes of the conventional cell.", "The remaining notes are on the crystal's structure and ground state.", "r²SCAN binds monovalent Cu in oxides too weakly against divalent Cu and the metal, by about 0.1 eV for each Cu atom in our test against measurement. So it makes Cu₂O unstable against CuO and Cu, though the real one is stable.", "Without a U, the gap in r²SCAN+rVV10 of a compound with moments on an open d shell can be several times too narrow.", "r²SCAN+rVV10 can choose the wrong magnetic order, or give one to a crystal that really has none."], "caution": "Some of these results are doubtful; see the notes after them.", "structure": {"cell": {"a": 8.854, "b": 9.036, "c": 10.226, "alpha": 87.71, "beta": 68.45, "gamma": 72.55}, "sites": [["Cu", "2i", 0.1215, 0.034, 0.0086], ["H", "2i", 0.0036, 0.4467, 0.5888], ["H", "2i", -0.0293, 0.4938, 0.1299], ["H", "2i", 0.0021, 0.2512, 0.6017], ["H", "2i", 0.0898, 0.9085, 0.5345], ["H", "2i", 0.146, 0.3127, 0.6536], ["H", "2i", 0.1195, 0.3678, 0.1932], ["H", "2i", 0.146, 0.6397, 0.6183], ["H", "2i", 0.1901, 0.4356, 0.0244], ["H", "2i", 0.3119, 0.6608, 0.2525], ["H", "2i", 0.235, 1.0153, 0.5124], ["H", "2i", 0.3139, 0.4642, 0.2643], ["H", "2i", 0.2943, 0.8486, 0.3976], ["H", "2i", 0.2752, 0.0607, 0.2283], ["H", "2i", 0.3237, 0.5571, 0.6669], ["H", "2i", 0.3546, 0.578, 0.4869], ["H", "2i", 0.3939, 0.5357, 0.0975], ["H", "2i", 0.4264, 0.126, 0.8113], ["H", "2i", 0.4427, 0.1481, 0.1572], ["H", "2i", 0.4444, 0.2638, 0.5436], ["H", "2i", 0.4609, 0.2915, 0.3672], ["H", "2i", 0.4968, 0.8985, 0.5766], ["H", "2i", 0.4674, 0.8124, 0.0913], ["C", "2i", 0.0176, 0.3471, 0.6521], ["C", "2i", 0.0821, 0.7505, 0.1156], ["C", "2i", 0.1174, 0.6072, 0.1979], ["C", "2i", 0.0977, 0.4687, 0.1324], ["C", "2i", 0.1878, 0.8681, 0.7555], ["C", "2i", 0.2239, 0.8987, 0.5065], ["C", "2i", 0.2952, 0.5653, 0.2031], ["C", "2i", 0.2787, 0.6323, 0.5938], ["C", "2i", 0.2965, 0.7943, 0.6049], ["C", "2i", 0.3895, 0.0599, 0.1377], ["C", "2i", 0.4776, 0.0985, 0.8946], ["C", "2i", 0.4831, 0.7841, 0.5657], ["O", "2i", 0.0345, 0.8679, 0.8034], ["O", "2i", 0.0452, 0.2235, 0.92], ["O", "2i", 0.1774, 0.8361, 0.094], ["O", "2i", 0.2568, 0.926, 0.8198], ["O", "2i", 0.3359, 0.0997, 0.0213]], "relaxed_in": "r²SCAN+rVV10", "starting_structure": "a measured one from the Crystallography Open Database"}, "values": {"electron_mass_mₑ": "over 50", "electron_masses_by_direction_mₑ": {"at 17° from [01−1]": "over 50", "at 10° from [011]": "over 50", "at 3° from the normal to the bc plane": "over 50"}, "electron_density_of_states_mass_mₑ": 19, "effective_density_of_conduction_states_at_300_K_per_cm3": 2.1e+21, "conduction_bottom_at": "Γ", "distance_to_the_next_conduction_band_of_its_spin_eV": 2.71, "hole_mass_mₑ": "over 50", "hole_masses_by_direction_mₑ": {"along a": 39, "at 13° from the normal to the ac plane": "over 50", "at 8° from the normal to the ab plane": "over 50"}, "hole_density_of_states_mass_mₑ": 18, "effective_density_of_valence_states_at_300_K_per_cm3": 1.9e+21, "valence_top_at": "zone-boundary point k = (0, 0.5, −0.5)", "distance_to_the_next_valence_band_of_its_spin_eV": 0.06}, "ground_state": {"method": "r²SCAN+rVV10", "program": "dft", "energy_above_hull_meV_per_atom": 121, "magnetic_order": "antiferromagnetic"}, "notes_on_the_results": {"notes": ["Electrons, whose edge lies at Γ: 290 mₑ at 17° from [01−1], 1500 at 10° from [011] and 5000 at 3° from the normal to the bc plane, with a harmonic mean of 700. Their density-of-states mass, with all bands and valleys, is 19.3 mₑ. At the edge's own wavevector, the next band of its spin lies 2.71 eV higher. Among the states within 0.1 eV of the edge, that vertical distance is no smaller.", "The valence band comes within 0.02 eV of its top at Γ too.", "Holes, whose edge lies at the zone-boundary point k = (0, 0.5, −0.5): 39.1 mₑ along a, 840 at 13° from the normal to the ac plane and 6200 at 8° from the normal to the ab plane, with a harmonic mean of 110. Their band comes within 0.02 eV of that edge at Γ, where the gap counts as direct. Their density-of-states mass, with all bands and valleys, is 17.9 mₑ. At the edge's own wavevector, the next band of its spin lies 0.09 eV lower. Among the states within 0.1 eV of the edge, that vertical distance falls to about 0.06 eV.", "HSE06 puts the conduction bottom at zone-boundary point k = (0, 0.5, 0), so the electrons' masses may differ from these.", "HSE06 puts the valence top at zone-boundary point k = (0, 0.5, 0), so the holes' masses may differ from these.", "The gap of these bands, 1.81 eV, is well under HSE06's, 4.12, but HSE06 can overstate the gaps of such compounds, so either may be the nearer.", "The remaining notes are on the crystal's structure and ground state.", "The crystal's relaxation moved far from the starting structure.", "Its volume ends 10% smaller and its cell's b ends 6% shorter than in the measured structure from which it began. The calculation leaves out thermal and zero-point expansion."], "on_the_method": {"known_error": "We have no test on magnets or on bands as narrow as its electrons' and holes', whose masses depend strongly on the functional, and whose real carriers often hop as small polarons."}}, "run_times": {"this_property": ["r²SCAN+rVV10 single point with band energies, 5 runs (80 atoms, 72 k-points, spin-polarised): from 2.0 min (bands at 1 k-point) to 6.4 min (bands at 320 k-points) on 16 vCPUs (AMD EPYC), summing to 20 min.", "BoltzTraP2, band interpolation and Boltzmann transport (80 atoms, 6 bands, 42 irreducible k-points): 2 s on 4 vCPUs (AMD EPYC).", "Together these used 5.3 vCPU-hours."]}}